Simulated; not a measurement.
{"formula": "IF7", "space_group": "Aea2", "property": "effective masses", "method": {"name": "r²SCAN+rVV10 without spin–orbit coupling or phonons, as the bare bands' conductivity masses, averaged over each edge's carriers at 300 K", "program": "The DFT code and BoltzTraP2 26.3.1"}, "notes": ["A carrier's mass is the harmonic mean over directions.", "The distance to the next band is the least at one k-point, among the states within 0.1 eV of the edge.", "Spin–orbit coupling splits a degenerate valence top, and can make the holes' density-of-states mass lighter.", "Values are capped at 50 mₑ. A heavier mass is only rough, and the interpolation's noise can make it far too light.", "Coordinates of k are in the reciprocal axes of the conventional cell.", "The remaining notes are on the crystal's structure and ground state.", "In a crystal of molecules, the gap in r²SCAN+rVV10 was typically 35 to 45% narrower than by G₀W₀ in our tests."], "caution": "Some of these results are doubtful; see the notes after them.", "values": {"electron_mass_mₑ": 1.2, "electron_masses_by_direction_mₑ": {"along a": 1.2, "along b": 1.2, "along c": 1.4}, "electron_density_of_states_mass_mₑ": 1.2, "effective_density_of_conduction_states_at_300_K_per_cm3": 3.3e+19, "conduction_bottom_at": "Γ", "distance_to_the_next_conduction_band_eV": 0.49, "hole_mass_mₑ": 17, "hole_masses_by_direction_mₑ": {"along c": 5.7, "along b": "over 50", "along a": "over 50"}, "hole_density_of_states_mass_mₑ": 34, "effective_density_of_valence_states_at_300_K_per_cm3": 5.1e+21, "valence_top_at": "zone-boundary point k = (0.5, 0.5, 0.5)", "distance_to_the_next_valence_band_eV": 0.0}, "structure": {"cell": {"a": 8.797, "b": 8.452, "c": 5.93}, "sites": [["I", "4a", 0, 0, 0], ["F", "4a", 0, 0, 0.3152], ["F", "8b", 0.1004, 0.08, 0.745], ["F", "8b", 0.1044, 0.1825, 0.0907], ["F", "8b", 0.1676, 0.3736, 0.5114]], "relaxed_in": "r²SCAN+rVV10", "starting_structure": "a calculated one from the Materials Project"}, "ground_state": {"method": "r²SCAN+rVV10", "program": "dft", "energy_above_hull_meV_per_atom": 0, "magnetic_order": "none"}, "notes_on_the_results": {"notes": ["Holes, whose edge lies at the zone-boundary point k = (0.5, 0.5, 0.5): 5.69 mₑ along c, 350 along b and 2000 along a, with a harmonic mean of 16.8. Their density-of-states mass, with all bands and valleys, is 34.5 mₑ. Two bands meet at the edge, to within 5 meV."], "on_the_method": {"known_error": "We have no test on crystals of molecules or on bands as narrow as its holes', whose masses depend strongly on the functional, and whose real carriers often hop as small polarons."}}, "run_times": {"this_property": ["r²SCAN+rVV10 single point with band energies, 5 runs (16 atoms, 48 k-points): from 6 s (bands at 85 k-points) to 39 s (bands at 320 k-points) on 16 vCPUs, summing to 1.8 min.", "r²SCAN+rVV10 single point with band energies (16 atoms, 48 k-points, bands at 1 k-point): 19 s on 4 vCPUs (Intel Xeon).", "BoltzTraP2, band interpolation and Boltzmann transport (16 atoms, 4 bands, 258 irreducible k-points): 4 s on 4 vCPUs (AMD EPYC).", "Together these used 31 vCPU-minutes."]}}